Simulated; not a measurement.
{"formula": "MnRuPtAl", "space_group": "F-43m", "property": "relaxed structure and formation energy", "method": {"name": "r²SCAN", "program": "dft", "known_error": "On magnetic metals in our tests, it missed measured formation enthalpies by 0.08 eV per atom and volumes by 2% on average. Its competing phases and elements may have used any of our builds. Put on one zero, their energies agreed within 0.13 meV per atom in nine of ten, but about one magnetic run in fifty ended in another state."}, "notes": ["A learned potential took the relaxation's first steps, and DFT finished it. No distortion of lower symmetry was looked for, except any that an order of spins or orbitals brings, so the crystal may be unstable against one.", "The values with spin–orbit coupling rest on a further run, with no atom moved and the spins started along c. All the others leave it out.", "The hull is built from a list of measured and predicted phases of these elements, in the same method. Most of those were relaxed by a learned potential and then loosely by DFT, which in a few left the potential's cell as it was.", "In our tests the cohesive energies of 22 transition metals missed by 0.4 eV per atom on average, and a compound carries its elements' errors in proportion.", "The states at the Fermi level are averaged over about 0.1 eV.", "Our list of phases has no other structure of this formula, so none was compared.", "r²SCAN can give a metal moments that are too large, or that the real one lacks, and can choose the wrong order."], "caution": "Some of these results are doubtful; see the notes after them.", "structure": {"cell": {"a": 6.058}, "sites": [["Mn", "4a", 0, 0, 0], ["Ru", "4c", 0.25, 0.25, 0.25], ["Pt", "4d", 0.75, 0.75, 0.75], ["Al", "4b", 0.5, 0.5, 0.5]], "relaxed_in": "r²SCAN", "before_relaxation": {"source": "a calculated one from the Alexandria database", "space_group": "F-43m", "cell": {"a": 6.08}, "sites": [["Mn", "4a", 0, 0, 0], ["Ru", "4c", 0.25, 0.25, 0.25], ["Pt", "4d", 0.75, 0.75, 0.75], ["Al", "4b", 0.5, 0.5, 0.5]]}}, "values": {"formation_energy_eV_per_atom": -0.719, "energy_above_hull_meV_per_atom": 45, "cohesive_energy_eV_per_atom": 5.42, "band_gap_eV": 0.0, "states_at_fermi_level_per_eV_per_atom": 0.33, "unenhanced_sommerfeld_coefficient_mJ_per_K2_per_mol_of_atoms": 0.77, "density_g_per_cm3": 11.3, "volume_Å3_per_atom": 13.89, "magnetic_order": "antiferromagnetic", "kind_of_order_is_decided_in_this_method": true, "net_moment_μB_per_formula_unit": 0.0, "formation_energy_with_spin_orbit_eV_per_atom": -0.709, "band_gap_with_spin_orbit_eV": 0.0, "states_at_fermi_level_with_spin_orbit_per_eV_per_atom": 0.33, "dimensions_of_bonding": 3, "is_polar": false, "nearest_neighbours_Å": {"Mn–Pt": 2.62, "Mn–Ru": 2.62, "Ru–Al": 2.62}, "neighbours": {"Mn": "4 Ru at 2.62 Å, 4 Pt at 2.62 Å and 6 Al at 3.03 Å", "Ru": "4 Mn at 2.62 Å, 4 Al at 2.62 Å and 6 Pt at 3.03 Å", "Pt": "4 Mn at 2.62 Å, 4 Al at 2.62 Å and 6 Ru at 3.03 Å", "Al": "4 Ru at 2.62 Å, 4 Pt at 2.62 Å and 6 Mn at 3.03 Å"}, "lowest_mixture_of_other_formulas": [{"formula": "MnPt", "space_group": "P4/mmm", "share_of_atoms": 0.4, "formation_energy_eV_per_atom": -0.76, "structure_is_from": "the Materials Project"}, {"formula": "Ru3PtAl4", "space_group": "R-3m", "share_of_atoms": 0.4, "formation_energy_eV_per_atom": -0.906, "structure_is_by_analogy": true}, {"formula": "Ru2MnAl", "space_group": "Fm-3m", "share_of_atoms": 0.2, "formation_energy_eV_per_atom": -0.486, "structure_is_from": "the Materials Project"}], "energy_above_that_mixture_meV_per_atom": 45}, "notes_on_the_results": {"notes": ["The formation energy is relative to antiferromagnetic δ-Mn (lower in r²SCAN than its usual form), hcp Ru, fcc Pt and fcc Al.", "In its magnetic order, a distortion shifts atoms by up to 0.03 Å, which is averaged out in the structure that is given."]}, "run_times": {"relaxation_and_ground_state": ["The learned potential PET-OMat, first guess at the structure, which DFT may not use (4 atoms): 12 s on 4 vCPUs (AMD EPYC).", "r²SCAN single point, 6 runs (spin-polarised): from 5 s (4 atoms, 6×6×6 k-mesh) to 36 s (8 atoms, 864 k-points) on 4 vCPUs (AMD EPYC), summing to 80 s.", "r²SCAN single point, 4 runs (16 atoms, spin-polarised): from 11 s (256 k-points, light settings) to 17 s (432 k-points) on 16 vCPUs (AMD EPYC), summing to 51 s.", "r²SCAN relaxation (4 atoms, 9×9×9 k-mesh, spin-polarised, 4 steps): 11 s on 4 vCPUs (AMD EPYC).", "r²SCAN relaxation, 3 runs (spin-polarised): from 9 s (8 atoms, 392 k-points, 4 steps) to 24 s (16 atoms, 196 k-points, 5 steps) on 16 vCPUs (AMD EPYC), summing to 44 s.", "r²SCAN single point with band energies (16 atoms, 432 k-points, bands at 111 k-points, spin-polarised): 36 s on 16 vCPUs (AMD EPYC).", "r²SCAN single point with density of states (16 atoms, 100 k-points, 800-point k-mesh for the density of states, spin-polarised): 22 s on 16 vCPUs (AMD EPYC).", "r²SCAN+SOC single point with density of states (16 atoms, 100 k-points, 800-point k-mesh for the density of states): 2.0 min on 16 vCPUs (AMD EPYC).", "Together these used 79 vCPU-minutes."]}}